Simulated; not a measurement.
{"formula": "Ca3Sb2F", "space_group": "Pnma", "property": "Mössbauer parameters", "of": {"nucleus": "121Sb"}, "method": {"name": "r²SCAN+rVV10", "program": "dft", "known_error": "In our tests its isomer shifts missed 16 measured ones by 0.5 mm/s on average, and its quadrupole couplings missed 83 measured ones of various elements, three of them Sb's, by 10% in the median."}, "notes": ["The parameters are for atoms at rest. Velocities are for the γ ray of 37.13 keV. The coupling is eQVzz, for the ground level's tabulated quadrupole moment Q of −543 mb (Stone, IAEA, INDC(NDS)-0833, 2021). A site's number counts its element's sites in the structure's order.", "The isomer shift is against InSb, from the density at the nucleus by a straight line that is fitted to the measured shifts of 16 sites. In our tests that line put InSb itself at +0.47 mm/s, and not at zero. How well it ranks similar crystals hasn't been tested.", "Spin–orbit coupling is left out, which can move the gradients at and beside Sb. In our tests it moved some heavy elements' by next to nothing, and Bi's in Bi₂Se₃ by over half."], "structure": {"cell": {"a": 9.167, "b": 3.945, "c": 17.605}, "sites": [["Ca", "4c", 0.0215, 0.25, 0.1039], ["Ca", "4c", 0.1217, 0.25, 0.5805], ["Ca", "4c", 0.3101, 0.25, 0.7721], ["Sb", "4c", 0.2481, 0.25, 0.9549], ["Sb", "4c", 0.4298, 0.25, 0.2194], ["F", "4c", 0.3591, 0.25, 0.6348]], "relaxed_in": "r²SCAN+rVV10", "starting_structure": "a calculated one from the Alexandria database"}, "values": {"sites": {"Sb1": {"isomer_shift_mm_per_s": 0.58, "quadrupole_coupling_mm_per_s": -15.35, "Vzz_1e21_V_per_m2": 35.0, "asymmetry": 0.25, "Vzz_axis": "along b"}, "Sb2": {"isomer_shift_mm_per_s": 1.08, "quadrupole_coupling_mm_per_s": -10.66, "Vzz_1e21_V_per_m2": 24.3, "asymmetry": 0.3, "Vzz_axis": "along b"}}, "mean_isomer_shift_mm_per_s": 0.83}, "ground_state": {"method": "r²SCAN+rVV10", "program": "dft", "energy_above_hull_meV_per_atom": 41, "magnetic_order": "none"}, "notes_on_the_results": {"notes": ["By Löwdin's projections, Sb1's valence shell holds 1.64 s and 4.10 p electrons, of which the p orbital along the axis of Vzz holds 1.13 electrons, and the two across it 1.49 each on average; Sb2's valence shell holds 1.57 s and 4.16 p electrons, of which the p orbital along the axis of Vzz holds 1.21 electrons, and the two across it 1.47 each on average. These counts move charge from anions to cations, so they compare only between sites with like neighbours, and to about 0.03 electron. In our tests such counts followed large changes of a gradient, but not always those of about 10%. In a few test crystals an s electron was worth about −19 mm/s of shift, and a p electron +1."]}, "run_times": {"this_property": ["r²SCAN+rVV10 single point with electric field gradients, 2 runs (24 atoms): 25 s (144 k-points) and 38 s (312 k-points) on 16 vCPUs (AMD EPYC).", "r²SCAN+rVV10 single point (24 atoms, 144 k-points): 40 s on 16 vCPUs (AMD EPYC).", "Together these used 27 vCPU-minutes."]}}